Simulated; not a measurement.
{"formula": "NaBF4", "space_group": "Cmcm", "property": "relaxed structure and ground state", "method": {"name": "r²SCAN+D3", "program": "dft", "in_general": "The crystal is relaxed with density functional theory in a plane-wave PAW code, using r²SCAN+D3, with spin. That is r²SCAN, a meta-GGA functional, with the D3(BJ) correction for dispersion forces. DFT starts from a learned potential's guess (PET-MAD or PET-OMat) where that lies near the starting structure, and from the starting structure too where the guess goes far. A few collinear magnetic orders are tried wherever a moment survives, and the relaxation keeps the starting symmetry unless such an order lowers it. All this is at 0 K, for perfectly ordered crystals, without zero-point energy, spin–orbit coupling or a Hubbard U. D3 adds an attraction between pairs of atoms, whose strength goes by their elements and their numbers of neighbours. It is used with Becke–Johnson damping and without its three-body term. D4 has one, but its pair terms differ too, since they depend on charges and have other fitted numbers. In the binding between layers, chains or molecules, that difference outweighed the triples in about half of 38 crystals that we compared. For some elements the pairs' strength can change abruptly with the number of neighbours, which put steps of up to 75 meV per atom in the energies of their measured crystals as we scaled the cells. Such steps turned up with Cr, Mn, Fe, Co, Ni, Ge, Mo, Tc, Ru, Pd, In, Sn, W, Re, Tl and Pb, though seldom with some of them."}, "structure": {"cell": {"a": 6.726, "b": 6.038, "c": 6.73}, "sites": [["Na", "4c", 0, 0.1464, 0.25], ["B", "4c", 0, 0.6492, 0.25], ["F", "8f", 0, 0.2145, 0.5815], ["F", "8g", 0.169, 0.5141, 0.25]], "relaxed_in": "r²SCAN+D3", "starting_structure": "a measured one from the Crystallography Open Database", "before_relaxation": {"space_group": "Cmcm", "cell": {"a": 6.837, "b": 6.262, "c": 6.792}, "sites": [["Na", "4c", 0, 0.1552, 0.25], ["B", "4c", 0, 0.6608, 0.25], ["F", "8f", 0, 0.208, 0.5846], ["F", "8g", 0.1644, 0.5312, 0.25]]}}, "values": {"volume_Å3_per_atom": 11.39, "density_g_per_cm3": 2.67, "formation_energy_eV_per_atom": -3.191, "band_gap_eV": 9.2, "least_direct_gap_eV": 9.48, "magnetic_order": "none"}, "measured": ["Measured at an unlisted temperature: a = 6.837 Å, b = 6.262 Å and c = 6.792 Å (Brunton, Acta Crystallographica B, 1968; COD 9007507). The relaxed volume is 6.0% smaller. In the measured cell, the relaxed fractional coordinates put every atom within 0.12 Å of its measured place."], "notes_on_the_results": {"notes": ["Relaxed NaBF₄: space group Cmcm, 12 atoms in the primitive cell, 11.39 Å³ per atom, 2.67 g/cm³", "Neighbours: Na has 8 F at 2.27 to 2.49 Å. B has 4 F at 1.40 Å. F1 has 1 B at 1.40 Å and 2 Na at 2.27 and 2.46 Å. F2 has 1 B at 1.40 Å and 2 Na at 2.37 and 2.49 Å. The shortest Na–Na distance is 3.80 Å.", "Formation energy: −3.191 eV per atom, from bcc Na (space group Im-3m), α-rhombohedral B (space group R-3m) and F₂ molecules.", "Magnetism: no moments survive from a start with parallel spins.", "Band gap (r²SCAN+D3): 9.20 eV, indirect, from the zone-boundary point k = (1, 0, 0) to Γ. The least direct gap is 9.48 eV, at Γ. Here k is in the reciprocal axes of the conventional cell."]}, "run_times": {"this_calculation": ["r²SCAN+D3 single point, 2 runs (12 atoms): 7 s (72 k-points, spin-polarised) and 8 s (256 k-points) on 4 vCPUs (Intel Xeon).", "r²SCAN+D3 relaxation (12 atoms, 72 k-points, 8 steps): 10 s on 4 vCPUs (Intel Xeon).", "r²SCAN+D3 single point with band energies, 2 runs (12 atoms, 72 k-points): 8 s (bands at 16 k-points) and 9 s (bands at 100 k-points) on 4 vCPUs (Intel Xeon).", "s-dftd3, D3 dispersion energies at several volumes (12 atoms): 1 s on 4 vCPUs (AMD EPYC).", "Together these used 2.9 vCPU-minutes."]}}